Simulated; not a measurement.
{"formula": "K3PuP2S8", "space_group": "P2_1/c", "property": "magnetic ordering temperature, exchange couplings and magnons", "method": {"name": "r²SCAN+rVV10 fit to collinear orders' energies, with a classical Monte Carlo", "program": "The DFT code and UppASD 6.0.2", "known_error": "Our tests had too few crystals with such spins to give its error."}, "notes": ["These values belong to the calculated collinear order, which may well not be the real one, and another order would have others.", "The couplings are from the energies of collinear orders, with the relaxed crystal held. 10 runs were made, in cells of up to 112 atoms. The k-meshes have 8 to 18 points.", "The Curie–Weiss temperature is much rougher than an ordering temperature, and can have the wrong sign where couplings compete.", "With the same couplings, quantum spins S would have mean-field and Curie–Weiss temperatures (S + 1)/S times as large as these classical ones.", "The remaining notes are on the crystal's structure and ground state.", "A partly filled 5f shell has several states in r²SCAN, and a calculation can end in one that is up to 0.1 eV per atom above the lowest, with another gap and another ranking of the magnetic orders.", "r²SCAN puts the filled 5f levels of plutonium too high and the empty ones too low, so the real gap may be much wider than r²SCAN's.", "With spin–orbit coupling a gap in r²SCAN+rVV10 is usually too narrow, so it needn't be nearer the real one than the gap without.", "r²SCAN+rVV10 can choose the wrong magnetic order, or give one to a crystal that really has none."], "caution": "Some of these results are doubtful; see the notes after them.", "values": {"neel_temperature_K": null}, "structure": {"cell": {"a": 8.9, "b": 17.02, "c": 9.368, "beta": 88.41}, "sites": [["K", "4e", 0.1066, 0.2084, 0.1363], ["K", "4e", 0.2296, 0.0251, 0.5186], ["K", "4e", 0.3925, 0.7023, 0.8627], ["Pu", "4e", 0.278, 0.5101, 0.4665], ["P", "4e", 0.0267, 0.6005, 0.723], ["P", "4e", 0.4905, 0.1058, 0.2468], ["S", "4e", 0.0387, 0.0192, 0.182], ["S", "4e", 0.0681, 0.6286, 0.9264], ["S", "4e", 0.1721, 0.6562, 0.5853], ["S", "4e", 0.1899, 0.1304, 0.8223], ["S", "4e", 0.2865, 0.6208, 0.2238], ["S", "4e", 0.3645, 0.174, 0.3764], ["S", "4e", 0.4533, 0.5144, 0.7469], ["S", "4e", 0.454, 0.1296, 0.0356]], "relaxed_in": "r²SCAN+rVV10", "starting_structure": "a measured one from the Crystallography Open Database"}, "ground_state": {"method": "r²SCAN+rVV10", "program": "dft", "energy_above_hull_meV_per_atom": 0, "magnetic_order": "antiferromagnetic", "kind_of_order_is_decided_in_this_method": false}, "notes_on_the_results": {"notes": ["Because of the f moments of Pu, none of the figures below is given as a value.", "They are fitted to E = −Σ J e·e over pairs of unit vectors, so a positive J favours parallel spins. There are 4 couplings, out to 9.4 Å, which take in those of longer bonds. Of the couplings, 2 are too small to tell from none, and taken as none. The fit misses the energies by 0.01 meV per spin, where those energies span 6.8 meV per spin. The spins are Pu 5.0 μB, by the orders' net moments. Spin–orbit coupling is left out, and the functional describes the f moments of Pu badly, so what follows may be far from the truth.", "The chief couplings in meV, each with the first atom's number of such neighbours: Pu–Pu +4.60 (1 at 4.03 Å), +2.15 (1 at 4.98 Å).", "All of one atom's couplings add up to: Pu +6.75 meV.", "In the model this order is stable against every small turn, so no spiral, canting or other order lies lower.", "In a classical Monte Carlo (UppASD) it orders at 0.62 K, against 26 K in mean field. Its couplings of over a twentieth of the strongest join the spins only into chains. The Monte Carlo's figure then rests on what little holds the order together, and on the shape of the sample that was simulated, so it isn't given as a value. Whether and where the real crystal orders would also depend on quantum fluctuations and on the anisotropy, which is left out. The Curie–Weiss temperature is +26 K for these classical spins.", "Magnons, by UppASD's linear spin-wave theory without anisotropy: their band is 5.4 meV wide, and a softer mode lies below the long waves, so no speed is given for them.", "The remaining notes are on the crystal's structure and ground state.", "The ground state's moments on plutonium are the spins alone, without the orbital moments that spin–orbit coupling brings. The real moments on plutonium, and their order, may be quite different, or they may vanish.", "The magnetic order is undecided, since the lowest states are too close to rank with confidence.", "The ground state's band edges weren't searched for again with spin–orbit coupling, so its gap with that may be too wide."]}, "run_times": {"this_property": ["r²SCAN+rVV10 single point, 10 runs (spin-polarised): from 5.8 min (56 atoms, 18 k-points) to 40 min (112 atoms, 8 k-points) on 16 vCPUs (Intel Xeon), summing to 2.7 h.", "UppASD, classical Heisenberg Monte Carlo temperature scan with the model's ground state and spin waves (4 spins and 4 couplings per cell, supercells of some thousands of spins): 21 s on 16 vCPUs (Intel Xeon).", "Together these used 44 vCPU-hours."]}}